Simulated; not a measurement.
{"material": "amorphous Ge₄₄Sb₁₇Se₃₉", "nominal_atomic_percent": {"Ge": 44.0, "Sb": 17.0, "Se": 39.0}, "how_its_cells_were_made": "A learned potential (a NEP) cooled 6 melts of about 100 atoms (starting temperature 1200 K) at 0.7 K/ps, under 0.3 GPa, and another, PET-MAD, annealed them. VASP, in r²SCAN+rVV10 without spin, then relaxed each glass's atoms and volume at 0 K. The melts were cooled under a load, which was chosen to bring six trial glasses near their measured densities. So fast a quench leaves more disorder than a real glass has, and the composition may really crystallise or unmix.", "cells": 6, "density": {"method": "The volume that VASP's r²SCAN+rVV10 gave after the learned potential's quench.", "known_error": "It was about 4% under the measured density in 32 chalcogenide glasses and films.", "g_per_cm3": 5.07}, "thermal_conductivity": {"method": "Calculated by the harmonic theory of Allen and Feldman, in r²SCAN+rVV10 without spin, by our plane-wave PAW DFT code. That relaxed each cell's atoms again at its volume, to 0.003 eV/Å, and found its force constants by perturbation theory, at 300 eV and Γ. They were interpolated to 4×4×4 wavevectors, with the long-ranged forces of the Born charges. Those forces are left out in cells 1, 4 and 6, where the filled and empty levels at that k-point, which may be a defect's, lie within 0.5 eV, and the levels there are smeared by 0.05 eV. A mode's diffusivity sums its couplings to the others by the heat flux, and we gave that sum's delta function a Gaussian's standard deviation of 0.39 to 0.44 meV, which is four spacings of the lower half of the modes. The modes have Bose–Einstein statistics, and the structure is frozen at every temperature. Anharmonicity, the long free paths of sound waves, any electrons' heat and a film's interfaces are left out.", "known_error": "It usually reads low, and it failed its check on changes. For about 35 chalcogenide glasses and films at room temperature, it gave a median of about 0.75 of the measured value, and 0.6 to 1.15 for eight in ten. Most bulk selenides read about 0.7, as did Ge₂Sb₂Te₅, the best-measured film, while one laboratory's films and two Te-rich glasses mostly read high. It followed the changes among bulk Ge–Ga–Se glasses, but among like tellurides it did worse than assuming none. Other temperatures are unchecked, and many such glasses soften or crystallise below 600 K.", "numerical_tests": "In tests on about ten chalcogenide cells, another k-point moved the value at 300 K by up to 4%, and the recommended 500 eV by about 1% at most. Leaving out the Born charges' forces lowered it by 2 to 6%. VASP's force constants, with our own sum, gave 7% more in one cell. Twice the atoms moved GeSe₂'s by −1 ± 3%.", "at_300_k_w_per_m_k": 0.196, "its_standard_error_over_the_cells": 0.004, "by_cell_at_300_k_w_per_m_k": {"1": 0.202, "2": 0.195, "3": 0.198, "4": 0.18, "5": 0.205, "6": 0.198}, "thermal_diffusivity_at_300_k_mm2_per_s": 0.136, "by_temperature_w_per_m_k": {"100 K": 0.176, "150 K": 0.188, "200 K": 0.193, "250 K": 0.195, "300 K": 0.196, "400 K": 0.198, "500 K": 0.198, "600 K": 0.199}}, "minimum_thermal_conductivity": {"method": "Cahill and Pohl's formula, for comparison, with the speeds of sound from Voigt's averages of VASP's r²SCAN+rVV10 elastic constants. For those a learned potential proposed how the ions follow a strain.", "known_error": "It reads high. For about 35 chalcogenides, the value at 300 K was a median 1.3 times the measured one, and 1.1 to 2.1 for eight in ten. Such cells' Young's moduli average about 14% under the measured ones, so the speeds are probably a little low.", "longitudinal_and_transverse_speeds_km_per_s": [2.99, 1.67], "at_300_k_w_per_m_k": 0.38, "at_high_temperature_w_per_m_k": 0.39}, "thermodynamics": {"method": "Our harmonic sums over the same r²SCAN+rVV10 modes of our DFT code, at constant volume.", "known_error": "They weren't checked against measurements. They leave out anharmonicity, expansion, the glass transition and the configurational entropy.", "heat_capacity_j_per_g_k": {"100 K": 0.21, "150 K": 0.25, "200 K": 0.269, "250 K": 0.279, "300 K": 0.285, "400 K": 0.291, "500 K": 0.294, "600 K": 0.295}, "vibrational_entropy_at_300_k_j_per_k_and_mole_of_atoms": 40.2, "zero_point_energy_mev_per_atom": 26.2}, "vibrations": {"method": "Our sums over the same harmonic r²SCAN+rVV10 modes and Allen–Feldman diffusivities of our DFT code, with the cells pooled. A participation ratio is 1 where all atoms share a mode's energy equally.", "known_error": "They weren't checked against measurements. In four cells of various glasses, VASP's wavenumbers agreed within about 5 cm⁻¹ (root mean square). So small a cell describes the lowest band poorly, and overstates a localised mode's participation ratio.", "columns": ["per cent of the modes", "their mean diffusivity in mm²/s", "per cent of the conductivity at 300 K", "their mean participation ratio at Γ", "per cent of the infrared intensity at Γ, by the Born charges of cells 2, 3 and 5"], "by_wavenumber_per_cm": {"0 to 20": [0.9, 0.94, 6.6, 0.34, 0.0], "20 to 40": [6.3, 0.372, 18.0, 0.44, 1.5], "40 to 60": [10.7, 0.27, 22.3, 0.47, 3.7], "60 to 80": [12.3, 0.212, 20.1, 0.49, 5.5], "80 to 100": [11.2, 0.16, 13.7, 0.48, 6.4], "100 to 120": [7.4, 0.108, 6.1, 0.39, 6.2], "120 to 140": [4.6, 0.07, 2.4, 0.27, 5.9], "140 to 160": [5.4, 0.053, 2.2, 0.23, 6.6], "160 to 180": [5.7, 0.044, 1.8, 0.19, 9.5], "180 to 200": [6.5, 0.045, 2.1, 0.2, 11.6], "200 to 220": [6.6, 0.031, 1.5, 0.19, 9.9], "220 to 240": [6.8, 0.028, 1.3, 0.16, 9.4], "240 to 260": [6.6, 0.024, 1.1, 0.14, 12.6], "260 to 280": [5.3, 0.017, 0.6, 0.11, 7.0], "280 to 300": [2.9, 0.009, 0.2, 0.06, 3.2], "300 to 320": [0.6, 0.003, 0.0, 0.04, 0.9]}}, "dielectric_response": {"method": "Perturbation theory in r²SCAN+rVV10 by our DFT code, on one shifted k-point, with the ions' part from the harmonic modes at Γ. One soft mode can dominate that part in a cell, so these are medians over cells 2, 3 and 5.", "known_error": "These weren't checked against measurements, and defect levels in a quenched cell's gap can inflate them. In 99 chalcogenide cells the electronic constant was a median 6% above that of a method in VASP, and the static one 9%. In cells 2, 3 and 5, the program warned that the k-points may be too few for this response.", "electronic_dielectric_constant": 16.2, "static_dielectric_constant": 25.4, "mean_born_charges_e": {"Ge": 1.5, "Sb": 1.1, "Se": -2.1}}, "run_times": ["r²SCAN+rVV10 relaxation, perturbation theory and Allen–Feldman sums in our DFT code, 3 runs (97 to 103 atoms): 791 to 1,852 s each on 16 vCPUs (AMD EPYC).", "r²SCAN+rVV10 relaxation, perturbation theory with a field and Allen–Feldman sums in our DFT code, 3 runs (97 to 103 atoms): 876 to 1,106 s each on 16 vCPUs (AMD EPYC)."]}